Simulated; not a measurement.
{"formula": "AgHg2RhF8", "space_group": "P2/m", "property": "orbital make-up of the electronic states", "method": {"name": "r²SCAN+rVV10, with Löwdin's projections of the states", "program": "our DFT code", "known_error": "In our tests on 61 crystals, our DFT code and VASP agreed within 0.05 eV on a centre and 1 point on a share nine times in ten, but another choice of orbitals often changes a share by 10 to 60% of itself, and typically moves a centre by 0.1 eV, or by 0.3 for an early metal's d and 0.7 for a metal's p."}, "notes": ["Our DFT code projects the states on free atoms' orbitals, made orthogonal by Löwdin's method, and our own script averages over energy, so counts and shares are approximate.", "A shell's centre is the mean energy of the middle 80% of its filled states, over all its element's atoms, and its marks are the means around their 10% and 90% points. Its count includes its share of the bonds, so a formally empty shell has one too.", "What a shell has below the lowest energy that is counted, as in the 2s bands of N, O and F, is left out, so its count can be short.", "Energies are from the valence-band top, and states are counted down to −12 eV, or −17 for Hg 5d. A shell may have gaps between its marks, so its centre is a mean and needn't be a level. Weight in a distant band can pull a mark far out, and the centre too.", "The shares of the highest filled and the lowest empty state are means over any states that are degenerate with them. Those within 0.3 eV can differ, since a flatter band nearby can outweigh that state.", "These states are calculated without spin–orbit coupling, which would split Hg 5d.", "The remaining notes are on the crystal's structure and ground state.", "r²SCAN+rVV10 puts Cu's and Ag's filled d levels too high, so such a compound's gap is typically 1 to 2 eV too narrow, and can close."], "caution": "Some of these results are doubtful; see the notes after them.", "values": {"filled_shells": {"Ag 4d": {"electrons_per_atom": 9.9, "centre_eV": -0.94, "lower_mark_eV": -2.5, "upper_mark_eV": -0.4}, "Hg 5d": {"electrons_per_atom": 9.9, "centre_eV": -5.48, "lower_mark_eV": -7.0, "upper_mark_eV": -3.1}, "Rh 4d": {"electrons_per_atom": 7.0, "centre_eV": -2.12, "lower_mark_eV": -6.7, "upper_mark_eV": -0.3}, "F 2p": {"electrons_per_atom": 5.6, "centre_eV": -4.57, "lower_mark_eV": -6.8, "upper_mark_eV": -2.4}}, "shares_within_0.3_eV_of_the_valence_band_top_percent": {"Ag 4d": 38, "Rh 4d": 37, "F 2p": 23, "the rest": 2}, "shares_within_0.3_eV_of_the_conduction_band_bottom_percent": {"F 2p": 14, "Rh 4d": 5, "Hg 5d": 1, "the rest": 80}, "shares_of_the_highest_filled_state_percent": {"Rh 4d": 35, "Ag 4d": 35, "F 2p": 28, "the rest": 1}, "shares_of_the_lowest_empty_state_percent": {"F 2p": 12, "Rh 4d": 8, "Hg 5d": 1, "Ag 4d": 1, "the rest": 78}}, "structure": {"cell": {"a": 4.225, "b": 7.397, "c": 5.28, "beta": 100.56}, "sites": [["Ag", "1a", 0, 0, 0], ["Hg", "2l", 0.5, 0.2468, 0.5], ["Rh", "1b", 0, 0.5, 0], ["F", "2m", 0.4543, 0, 0.743], ["F", "2n", 0.4239, 0.5, 0.2284], ["F", "4o", 0.0593, 0.2977, 0.766]], "relaxed_in": "r²SCAN+rVV10", "starting_structure": "a calculated one from the Alexandria database"}, "ground_state": {"method": "r²SCAN+rVV10", "program": "our DFT code", "energy_above_hull_meV_per_atom": 38, "magnetic_order": "none"}, "notes_on_the_results": {"notes": ["The rest of the states lies in shells that aren't named, such as most elements' outer s, or in no orbital, as between the atoms. At the conduction-band bottom it is so large that the named shells are a poor description. Most metals' empty p shells aren't projected on, so their neighbours' counts and shares take in part of that weight.", "The remaining notes are on the crystal's structure and ground state.", "The crystal's strongest bonds, judged by their lengths, formed layers before its relaxation, and now form a three-dimensional network."]}, "run_times": {"this_property": ["Our DFT code, r²SCAN+rVV10 single point with density of states (12 atoms, 168 k-points, 1,144-point k-mesh for the density of states): 23 s on 16 vCPUs (Intel Xeon)."]}}